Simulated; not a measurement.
{"formula": "K4Y3InS8", "space_group": "R-3m", "property": "spin–orbit splittings at the band edges", "method": {"name": "r²SCAN with spin–orbit coupling", "program": "dft", "known_error": "In our tests on 11 semiconductors with no atom heavier than tellurium, r²SCAN's split-off energies were typically 5% under the measured ones (in Carrier and Wei, arXiv:cond-mat/0403409), while its gaps are usually too narrow, and its spin splittings have had only one test against measurement (Sakano et al., arXiv:1205.3005)."}, "notes": ["The bands, and so the gap, were made self-consistent with spin–orbit coupling, with no atom moved.", "The crystal has an inversion, which with time reversal keeps every level twofold, so no band's spins are split.", "The remaining notes are on the crystal's structure and ground state.", "The gap in r²SCAN+rVV10 is typically 20 to 30% too narrow, by our tests."], "structure": {"cell": {"a": 7.981, "c": 21.827}, "sites": [["K", "3a", 0, 0, 0], ["K", "9e", 0.5, 0, 0], ["Y", "9d", 0.5, 0, 0.5], ["In", "3b", 0, 0, 0.5], ["S", "6c", 0, 0, 0.2349], ["S", "18h", 0.1633, 0.8367, 0.5676]], "relaxed_in": "r²SCAN+rVV10", "starting_structure": "a calculated one from the Alexandria database"}, "values": {"r²SCAN_gap_without_the_coupling_eV": 1.77, "r²SCAN_gap_with_the_coupling_eV": 1.74, "valence_top_at": "Γ", "conduction_bottom_at": "Γ", "valence_spin_splitting_meV": 0, "valence_spin_splitting_coefficient_α_eV_Å": 0, "conduction_spin_splitting_meV": 0, "conduction_spin_splitting_coefficient_α_eV_Å": 0}, "ground_state": {"method": "r²SCAN+rVV10", "program": "dft", "energy_above_hull_meV_per_atom": 23, "magnetic_order": "none"}, "notes_on_the_results": {"notes": ["Without the coupling, neither edge is a threefold level that lies clear of the other bands, so no split-off energy is given."]}, "run_times": {"this_property": ["r²SCAN single point, 2 runs (16 atoms): 7 s (3×3×3 k-mesh) and 15 s (100 k-points) on 4 vCPUs (Intel Xeon).", "r²SCAN single point with band energies (16 atoms, 3×3×3 k-mesh, bands at 38 k-points): 7 s on 16 vCPUs (Intel Xeon).", "r²SCAN single point with band energies (16 atoms, 3×3×3 k-mesh, bands at 3 k-points): 9 s on 4 vCPUs (Intel Xeon).", "r²SCAN+SOC single point with band energies (16 atoms, 3×3×3 k-mesh, with a search for the band edges over many further k-points): 13 s on 16 vCPUs (Intel Xeon).", "Together these used 7.4 vCPU-minutes."]}}